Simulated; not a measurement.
{"property": "formation energy of a vacancy, by several methods", "host": "Sc2O3", "host_structure": "bixbyite", "defect": "neutral vacancy of O", "charge": 0, "unpaired_electrons": 0, "definition": "The energy to take one atom of O out of the crystal and into half a free O₂ molecule in its triplet, which each method calculates in a box of 11 Å at Γ, with no empirical correction. The vacancy was relaxed from one slightly shaken start, and no other form or spin was sought. The neutral state needn't be the stable one.", "in_every_method": "The structures are r²SCAN's, in fixed supercells on the host's r²SCAN lattice, and the other methods' values are at those. A method shares the doubts of those that it builds on. There is no zero-point, thermal or spin–orbit term, and the two functionals have no added dispersion term. The values are for supercells with no spin polarisation, and a state with opposite moments on two parts of the defect can be lower.", "check_against_measurements": "The measured energies are few and unsure, and were converted to these references. Those of O vacancies are in MgO, SrO, BaO, Cu₂O and ThO₂, where ThO₂'s is of an ionised vacancy, and the methods agree far better with each other than with MgO's, BaO's and ThO₂'s. Those of F centres are in CsCl, CsBr and CsI.", "methods": [{"method": "r²SCAN", "program": "dft", "how": "Plane-wave PAW DFT at 520 eV, in 320 sites. The structures were relaxed with Γ alone, and the value is from single points with one mean-value k-point.", "known_error": "It missed 5 measured O vacancies by 0.98 eV on average (at worst 1.89 too low), and 3 F centres by 0.27.", "formation_energy_eV": 6.99}, {"method": "HSE06", "program": "dft", "how": "r²SCAN's value, plus the change from r²SCAN to HSE06 in self-consistent single points, in 80 sites at 520 eV with 2×2×2 k-points.", "known_error": "It missed 5 measured O vacancies by 1.25 eV on average (at worst 2.31 too low), and 3 F centres by 0.53.", "formation_energy_eV": 6.74}, {"method": "RPA+ on r²SCAN's orbitals", "program": "dft", "how": "r²SCAN's value, plus the change from r²SCAN to exact exchange with random-phase correlation and a local short-range correction, evaluated once on r²SCAN's orbitals. That is for the whole cell of 80 sites at 500 eV, without the cores' correlation, at the one k-point (½, ½, 0).", "known_error": "It missed 5 measured O vacancies by 0.90 eV on average (at worst 1.82 too low), and 3 F centres by 0.13.", "formation_energy_eV": 7.03, "each_run_with_its_scf": ["15.0 minutes on 32 vCPUs, with 20 GiB", "15.1 minutes on 32 vCPUs, with 20 GiB", "0.5 minutes on 32 vCPUs, with 3 GiB"]}, {"method": "RPA+ on HSE06's orbitals", "program": "dft", "how": "HSE06's value, plus the change from HSE06 to exact exchange with random-phase correlation and a local short-range correction, evaluated once on HSE06's orbitals. That is for the whole cell of 80 sites at 500 eV, without the cores' correlation, at the one k-point (½, ½, 0).", "known_error": "It missed 5 measured O vacancies by 0.86 eV on average (at worst 1.76 too low), and 3 F centres by 0.12.", "formation_energy_eV": 7.12, "each_run_with_its_scf": ["17.9 minutes on 32 vCPUs, with 22 GiB", "18.7 minutes on 32 vCPUs, with 22 GiB", "1.1 minutes on 32 vCPUs, with 3 GiB"]}, {"method": "CCSD(T) embedded in RPA+", "program": "dft", "how": "The value in RPA+ on HSE06's orbitals, plus the change when coupled cluster with singles, doubles and perturbative triples replaces it for 40 electrons on and around 1 O and 4 Sc in the perfect crystal, and for the same region with its defect, in the same cell and at the same k-point. It keeps about 8 to 11 virtual natural orbitals for each occupied one, with an MP2 correction for more. The rest of the crystal stays in RPA+. The molecule is wholly in CCSD(T).", "known_error": "It missed 5 measured O vacancies by 0.84 eV on average (at worst 1.71 too low), and 3 F centres by 0.05. More virtual orbitals raised MgO's by 0.03 eV, but a Schottky pair's in NaCl by 0.27. No larger region was tried, and it could move a value by tenths of an eV.", "formation_energy_eV": 7.35, "each_run_with_its_scf_and_rpa": ["35.4 minutes on 32 vCPUs, with 22 GiB", "32.3 minutes on 32 vCPUs, with 22 GiB", "1.1 minutes on 32 vCPUs, with 3 GiB", "3.3 minutes on 32 vCPUs, with 8 GiB"]}], "warnings_in_those_runs": {"correlation_precision": "With these settings, the correlated method runs partly below double precision."}, "structures": {"about": "r²SCAN's places in the smaller cell, in Å, of the atoms near the change, in the perfect crystal and then with each defect. A star marks CCSD(T)'s region.", "unit_cell_ang": [[-4.918, 4.918, 4.918], [4.918, -4.918, 4.918], [4.918, 4.918, -4.918]], "supercell_ang": [[0.0, 9.835, 0.0], [9.835, 0.0, 0.0], [0.0, 0.0, -9.835]], "atoms": ["O* 0.00 0.00 0.00 → absent", "Sc* -1.52 1.07 -0.94 → -1.52 1.07 -0.94", "Sc* 1.29 -1.39 -0.94 → 1.31 -1.42 -0.96", "Sc* 1.29 0.71 1.52 → 1.32 0.75 1.55", "Sc* -1.17 -1.39 1.17 → -1.17 -1.41 1.18", "O -2.69 -0.10 0.45 → -2.63 -0.10 0.45", "O 2.68 -0.45 0.35 → 2.63 -0.45 0.35", "O -0.10 -0.45 2.69 → -0.09 -0.44 2.66", "O 0.35 -2.68 0.45 → 0.35 -2.65 0.44", "O 0.00 2.13 -1.88 → 0.00 2.12 -1.88", "O -2.24 -0.45 -2.23 → -2.24 -0.45 -2.23", "O 2.23 2.24 0.45 → 2.24 2.24 0.46", "O -0.10 -2.33 -2.23 → -0.10 -2.34 -2.24", "O 2.23 -0.10 -2.33 → 2.24 -0.11 -2.34"]}, "run_times": ["r²SCAN relaxation of the crystal, in the DFT code (40 atoms): 24 s on 16 vCPUs (AMD EPYC).", "r²SCAN relaxation, in the DFT code, 3 runs (2 to 319 atoms): 8 to 78 s each on 16 vCPUs (AMD EPYC).", "r²SCAN single point, in the DFT code, 5 runs (2 to 320 atoms): 11 to 134 s each on 16 vCPUs (AMD EPYC).", "HSE06 single point, in the DFT code, 3 runs (2 to 80 atoms): 15 to 106 s each on 16 vCPUs (AMD EPYC).", "RPA+ single point on r²SCAN's orbitals, in the DFT code, 2 runs (79 to 80 atoms): 902 to 909 s each on 32 vCPUs (AMD EPYC).", "RPA+ single point, in the DFT code, 2 runs (2 atoms): 34 to 67 s each on 32 vCPUs (Intel Xeon).", "RPA+ single point on HSE06's orbitals, in the DFT code, 2 runs (79 to 80 atoms): 1,077 to 1,125 s each on 32 vCPUs (AMD EPYC).", "CCSD(T) within RPA+ single point on HSE06's orbitals, in the DFT code, 2 runs (79 to 80 atoms): 1,940 to 2,127 s each on 32 vCPUs (AMD EPYC).", "CCSD(T) within RPA+ single point, in the DFT code (2 atoms): 201 s on 32 vCPUs (Intel Xeon)."]}